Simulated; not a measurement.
{"formula": "KCaP3O9", "space_group": "P-6c2", "property": "Seebeck coefficient against doping and temperature", "of": {"carriers": "holes"}, "method": {"name": "Boltzmann equation at a constant relaxation time, on HSE06's bands with spin–orbit coupling, as our own script fitted them to its levels and r²SCAN's", "program": "The DFT code and BoltzTraP2 26.3.1", "known_error": "In our only tests with gaps over 1 eV in r²SCAN, on three oxides and TiCoSb, whose gaps reach 2.2 eV, it fell short of all 14 measured coefficients, typically by a third. Our checks add no k-points between the lines that a note describes, so a value can occasionally be off by several times what they show, above all where many bands cross near an edge, as in a supercell."}, "notes": ["Each mass is that of one parabolic band with as many holes and the same conductivity or Seebeck coefficient.", "The values without an axis are for grains of all orientations side by side.", "While one sign of carrier conducts, the coefficient depends on how the relaxation time changes with energy, and not on its length. The second set of values has scattering in proportion to the density of states, which in doped crystals missed measurements by more, nearly always falling short, and sometimes had the wrong sign.", "Doping only moves the Fermi level in the static crystal's bands, which is crude at 10²¹ per cm³. Phonon drag and polarons are left out, and whether the crystal can be so doped or so heated isn't calculated.", "The remaining notes are on the crystal's structure and ground state.", "The gap in r²SCAN is typically 20 to 30% too narrow, by our tests."], "caution": "Some of these results are doubtful; see the notes after them.", "values": {"net_doping_per_cm3": [1e+18, 1e+19, 1e+20, 1e+21], "seebeck_coefficient_microvolt_per_K": {"300 K": [721, 522, 324, 122], "600 K": [766, 568, 369, 169], "900 K": [794, 595, 397, 197]}, "seebeck_coefficient_with_scattering_by_density_of_states_microvolt_per_K": {"300 K": [724, 526, 327, null], "600 K": [757, 559, 360, 155], "900 K": [777, 579, 380, 176]}, "seebeck_coefficient_by_axis_microvolt_per_K": {"a": {"300 K": [710, 512, 312, 108], "600 K": [754, 556, 357, 157], "900 K": [788, 589, 391, 192]}, "c": {"300 K": [724, 526, 327, 126], "600 K": [770, 571, 372, 172], "900 K": [795, 597, 398, 198]}}, "conductivity_over_relaxation_time_1e18_per_ohm_m_s": {"300 K": [0.0065, 0.065, 0.64, 6.1], "600 K": [0.0053, 0.053, 0.52, 4.8], "900 K": [0.004, 0.04, 0.4, 3.6]}, "conductivity_over_relaxation_time_by_axis_1e18_per_ohm_m_s": {"a": {"300 K": [0.0023, 0.023, 0.23, 2.0], "600 K": [0.0017, 0.017, 0.17, 1.5], "900 K": [0.0012, 0.012, 0.12, 1.1]}, "c": {"300 K": [0.015, 0.15, 1.5, 14], "600 K": [0.012, 0.12, 1.2, 12], "900 K": [0.0096, 0.096, 0.95, 8.7]}}, "fermi_level_below_the_valence_band_top_eV": {"300 K": [-0.17, -0.11, -0.04, 0.03], "600 K": [-0.37, -0.25, -0.13, 0.0], "900 K": [-0.6, -0.42, -0.24, -0.05]}, "conductivity_mass_in_electron_masses": {"300 K": [4.4, 4.4, 4.4, 4.7], "600 K": [5.3, 5.3, 5.4, 5.8], "900 K": [7.0, 7.0, 7.1, 7.7]}, "seebeck_mass_in_electron_masses": {"300 K": [5.8, 5.8, 5.7, 4.6], "600 K": [4.1, 4.1, 4.1, 3.6], "900 K": [3.4, 3.4, 3.4, 3.1]}, "highest_power_factor_over_relaxation_time_1e10_W_per_m_K2_s": {"300 K": 11, "600 K": 14, "900 K": 14}, "doping_at_that_power_factor_per_cm3": {"300 K": 5e+20, "600 K": 8e+20, "900 K": 1e+21}, "seebeck_coefficient_at_that_power_factor_microvolt_per_K": {"300 K": 183, "600 K": 189, "900 K": 197}, "gap_of_these_bands_eV": 7.03}, "structure": {"cell": {"a": 6.813, "c": 10.429}, "sites": [["K", "2a", 0, 0, 0], ["Ca", "2c", "1/3", "2/3", 0], ["P", "6k", 0.4352, 0.0641, 0.25], ["O", "6k", 0.4402, 0.3016, 0.25], ["O", "12l", 0.0541, 0.3845, 0.1275]], "relaxed_in": "r²SCAN", "starting_structure": "a measured one from the Crystallography Open Database"}, "ground_state": {"method": "r²SCAN", "program": "dft", "energy_above_hull_meV_per_atom": 1, "magnetic_order": "none"}, "notes_on_the_results": {"notes": ["The bands are r²SCAN's, corrected by a fit to HSE06's own levels at 36 k-points. Near the edges the fit misses a point that is left out of it by about 1 meV, on average.", "The bands have a gap of 7.03 eV, against a gap of 5.86 eV in r²SCAN with spin–orbit coupling.", "Within 0.3 eV of their top, the valence bands have maxima at K (one valley), at K (2 valleys, in one spin–orbit branch, 0.15 eV lower), at L (one valley, in one spin–orbit branch, 0.16 eV lower), at K (2 valleys, in one spin–orbit branch, 0.17 eV lower) and further off at other points. Valleys with a barrier of under 15 meV between them count as one. Where the coupling parts the spins, a valley that is named for a point may lie beside it. Where two bands cross, the interpolation can make the crossing look like a valley.", "The sums count the calculated bands' states within 1.2 eV of the band edges, with BoltzTraP2's limit on the Fermi function's argument (fd._FD_XMAX) set to 60. For the second set, our script finds the mean squared velocity at each energy in bins of 0.005 meV, on up to eight randomly shifted k-meshes.", "BoltzTraP2 interpolated the bands from 171 k-points that symmetry leaves distinct, and misses further points near the edges by about 1 meV. The crystal's lattice planes lie up to 10.4 Å apart, so each k-point near a band edge was put on a line of 16 across the zone, at right angles to those planes. As a check, the sums were repeated with lines of half as many, and with a Fourier series that is smoother from one line to the next, each time with other random shifts. That changes the given tables of Seebeck coefficients and conductivities by 4% or less, with a coefficient's size taken as at least 86 μV/K and at most 500. Any that it changes by over 5%, or doesn't give, is null, as is an axis's coefficient wherever its conductivity is. So is any mass or power factor that rests on one, or itself changes by over 10%, or whose best doping isn't settled.", "The highest power factor is sought among the dopings of 10¹⁷ to 10²¹ per cm³ that give the coefficient the carriers' own sign, and leave the Fermi level within 0.5 eV of the gap. At 900 K it is still rising at one of those limits."]}, "run_times": {"this_property": ["r²SCAN+SOC single point with band energies, 3 runs (28 atoms, 48 k-points): from 21 s (bands at 6 k-points) to 2.9 min (bands at 76 k-points) on 16 vCPUs, summing to 3.9 min.", "Gaussian-process model of a hybrid's correction to the bands, 3 runs: 1 to 2 s each on 4 vCPUs (Intel Xeon), summing to 4 s.", "HSE06+SOC single point with band energies, 5 runs (28 atoms, 18 k-points, bands at 6 k-points, light settings): 2.4 to 3.5 min each on 32 vCPUs, summing to 15 min.", "r²SCAN+SOC single point with band energies, 2 runs (28 atoms, 48 k-points, bands at 60 k-points): 3.4 to 3.9 min each on 16 vCPUs (Intel Xeon).", "BoltzTraP2, band interpolation and Boltzmann transport, 3 runs (28 atoms, 24 bands): from 31 s (95 irreducible k-points) to 35 s (171 irreducible k-points) on 4 vCPUs (AMD EPYC), summing to 1.7 min.", "BoltzTraP2, band interpolation and search for valleys (28 atoms, 24 bands, 57 irreducible k-points): 4 s on 4 vCPUs (AMD EPYC).", "Together these used 11 vCPU-hours."]}}